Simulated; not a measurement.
{"formula": "LiAg3TiSe4", "space_group": "P-43m", "property": "Bader charges", "method": {"name": "r²SCAN+rVV10, with Bader's analysis of the density", "program": "our DFT code", "known_error": "In our tests on over 100 crystals, our DFT code's and VASP's mean charges of an element differed by 0.01 e in the median, and by about 0.3 e at most, in perchlorates, where our DFT code's match a calculation with all the electrons."}, "notes": ["A Bader charge is not an oxidation state: in a salt it's usually smaller, and in an alloy it also counts how the atoms share the space.", "Our own script averages the atoms' charges, and gives any maximum of the density on a bond between two like atoms of a non-metal or metalloid to those atoms.", "The remaining notes are on the crystal's structure and ground state.", "r²SCAN+rVV10 puts Cu's and Ag's filled d levels too high, so such a compound's gap is typically 0.6 to 1.1 eV too narrow, and can close."], "structure": {"cell": {"a": 6.077}, "sites": [["Li", "1a", 0, 0, 0], ["Ag", "3c", 0, 0.5, 0.5], ["Ti", "1b", 0.5, 0.5, 0.5], ["Se", "4e", 0.2645, 0.2645, 0.2645]], "relaxed_in": "r²SCAN+rVV10", "starting_structure": "a calculated one, made by putting other elements into a structure from the Materials Project or the Crystallography Open Database and relaxing it with the learned potential PET-OMat"}, "values": {"mean_charges_e": {"Li": 0.92, "Ag": 0.24, "Ti": 1.62, "Se": -0.81}, "mean_basin_volumes_Å3": {"Li": 4.8, "Ag": 22.8, "Ti": 10.8, "Se": 35.1}}, "ground_state": {"method": "r²SCAN+rVV10", "program": "our DFT code", "energy_above_hull_meV_per_atom": 59, "magnetic_order": "none"}, "run_times": {"this_property": ["Our DFT code, r²SCAN+rVV10 single point with Bader charges (9 atoms, 256 k-points): 37 s on 4 vCPUs (Intel Xeon)."]}}